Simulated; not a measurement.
{"material": "amorphous Si₃₆Al₃₅Hf₂₉ oxide", "nominal_atomic_percent": {"Al": 12.39, "Hf": 10.27, "O": 64.6, "Si": 12.74}, "how_its_cells_were_made": "The learned potential PET-MAD-S 1.6 cooled 6 melts of about 98 atoms (starting temperature 4200 to 4500 K) at 92 to 98 K/ps, with its pressure corrected to DFT's, to 45% of their starting temperature, and then to 300 K in a few ps. VASP, in r²SCAN+rVV10 without spin, then relaxed each glass's atoms and volume at 0 K. Springs kept the hot anions from pairing. So fast a quench leaves more disorder than a real glass has, and the composition may really crystallise or unmix.", "cell": "Number 4 of 6. One cell's values scatter about the glass's.", "atoms_in_the_cell": {"Al": 12, "Hf": 10, "O": 62, "Si": 12}, "structure": {"method": "A learned potential's quench, last relaxed in r²SCAN+rVV10 by our DFT code.", "cubic_cell_side_angstrom": 10.374, "positions_angstrom": {"Al": [[1.83, 1.06, 5.68], [5.7, 6.85, 5.64], [5.81, 7.75, 8.73], [6.95, 0.85, 4.78], [2.8, 0.71, 1.0], [3.74, 1.8, 3.49], [1.9, 4.19, 9.35], [5.24, 2.38, 6.08], [7.97, 3.58, 1.4], [7.68, 5.9, 4.01], [1.07, 9.23, 4.08], [4.05, 8.07, 0.89]], "Hf": [[8.62, 7.26, 6.53], [0.25, 9.3, 0.26], [7.6, 7.72, 0.86], [10.25, 1.56, 8.41], [2.88, 9.24, 8.79], [4.28, 9.63, 5.94], [8.41, 3.5, 6.6], [0.4, 1.88, 2.48], [2.32, 6.63, 6.2], [6.96, 0.05, 7.99]], "O": [[3.56, 0.86, 9.71], [7.37, 7.41, 4.95], [9.02, 7.21, 8.56], [2.71, 4.63, 0.48], [6.59, 0.68, 0.72], [4.63, 8.06, 4.95], [4.27, 6.12, 6.59], [2.93, 0.94, 7.2], [0.36, 0.55, 6.53], [1.05, 10.25, 8.97], [5.9, 5.44, 4.43], [4.89, 9.36, 7.95], [4.97, 3.01, 3.37], [9.08, 0.44, 9.83], [2.47, 2.05, 2.19], [1.64, 4.94, 5.46], [0.95, 0.58, 1.03], [6.72, 6.41, 9.92], [10.22, 3.05, 6.99], [8.68, 9.51, 1.43], [0.44, 6.73, 7.05], [0.47, 5.51, 9.65], [2.8, 9.28, 0.62], [2.81, 4.65, 3.22], [4.23, 7.63, 9.61], [8.17, 1.7, 7.84], [5.33, 1.68, 7.8], [2.52, 5.35, 8.02], [6.96, 8.95, 9.42], [3.31, 3.24, 8.62], [8.61, 5.29, 5.46], [5.6, 8.7, 1.52], [6.89, 3.75, 0.08], [2.66, 8.5, 6.96], [1.83, 7.42, 4.26], [0.81, 2.81, 9.55], [2.52, 10.03, 4.83], [9.38, 4.49, 1.1], [0.37, 3.56, 3.53], [1.24, 7.87, 9.39], [10.05, 8.75, 5.13], [7.75, 4.58, 8.1], [4.25, 3.7, 6.35], [4.27, 0.52, 2.16], [6.87, 2.55, 5.49], [6.34, 10.19, 6.1], [3.14, 6.88, 1.92], [0.81, 5.97, 2.08], [6.58, 7.18, 7.23], [8.65, 0.78, 4.99], [9.6, 7.28, 0.61], [4.64, 1.12, 4.95], [8.61, 9.41, 7.06], [7.31, 4.14, 2.93], [5.21, 4.87, 8.66], [0.98, 8.61, 2.33], [0.52, 0.55, 3.82], [6.65, 0.17, 3.23], [2.4, 2.46, 4.73], [8.74, 1.92, 1.64], [5.0, 5.14, 1.91], [7.74, 6.66, 2.42]], "Si": [[5.77, 10.3, 1.96], [1.66, 7.18, 2.67], [3.79, 1.74, 8.37], [4.01, 4.72, 7.58], [6.68, 4.85, 9.3], [5.71, 4.38, 3.19], [3.39, 5.13, 1.8], [9.48, 10.11, 5.85], [10.21, 5.77, 0.81], [0.2, 6.85, 8.65], [1.75, 3.94, 4.26], [8.21, 0.58, 0.83]]}}, "density": {"method": "The volume that VASP's r²SCAN+rVV10 gave after the learned potential's quench.", "known_error": "It was 4% from the measured density (root mean square) in 45 oxide glasses and dense films.", "g_per_cm3": 5.11}, "thermal_conductivity": {"method": "Calculated by the harmonic theory of Allen and Feldman, in r²SCAN+rVV10 without spin, by our plane-wave PAW DFT code. That relaxed the cell's atoms again at its volume, to 0.003 eV/Å, and found its force constants by perturbation theory, at 500 eV and Γ. They were interpolated to 4×4×4 wavevectors, with the long-ranged forces of the Born charges. A mode's diffusivity sums its couplings to the others by the heat flux, and we gave that sum's delta function a Gaussian's standard deviation of 1.5 meV, which is four spacings of the lower half of the modes. The modes have Bose–Einstein statistics, and the structure is frozen at every temperature. Anharmonicity, the long free paths of sound waves, any electrons' heat and a film's interfaces are left out.", "known_error": "It usually reads low, and it failed its check on films. For about 55 bulk oxide glasses at room temperature, it gave a median 0.8 of the measured value, and 0.65 to 1.1 for eight in ten. About a quarter of those were measured as diffusivities, which we multiplied by our own heat capacities. For 19 oxide and nitride films the median was 0.8 too, but that range was 0.5 to 1.6, and it predicted the changes between one laboratory's films no better than assuming none. In–Zn and In–Ga–Zn oxides read 0.45 to 0.75, and no oxide of Hf or Zr could be checked. Other temperatures are nearly unchecked, and the cold values can be much lower still, as Si₃N₄'s was at 100 K.", "at_300_k_w_per_m_k": 0.872, "along_x_y_and_z_at_300_k_w_per_m_k": [0.86, 0.888, 0.87], "by_temperature_w_per_m_k": {"100 K": 0.374, "150 K": 0.555, "200 K": 0.694, "250 K": 0.796, "300 K": 0.872, "400 K": 0.972, "500 K": 1.03, "600 K": 1.07}}, "dielectric_response": {"method": "Perturbation theory in r²SCAN+rVV10 by our DFT code, on a shifted 2×2×2 mesh, with the ions' part from the harmonic modes at Γ. One soft mode can dominate that part in a cell.", "known_error": "These weren't themselves checked against measurements. In 356 oxide cells both constants were a median 2% above those of a method in VASP, whose static constant erred by about 25% against measured oxides. That one was 1.6 to 1.8 times too high for five of nine films with much La or Zr, and only 0.4 to 0.6 of the four highest measured constants, those of Nb₂O₅, SrTa₂O₆, LaLuO₃ and a bismuth borate.", "electronic_dielectric_constant": 3.16, "static_dielectric_constant": 10.9, "mean_born_charges_e": {"Al": 2.94, "Hf": 4.57, "O": -1.96, "Si": 3.37}}, "run_times": ["r²SCAN+rVV10 relaxation, perturbation theory with a field and Allen–Feldman sums in our DFT code (96 atoms): 438 s on 16 vCPUs (AMD EPYC)."]}